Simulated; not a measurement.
{"formula": "Cs2MnO4", "space_group": "Pnma", "property": "band gap and magnetic moments under pressure", "method": {"name": "r²SCAN+U (U = 1.7 eV on Mn), from cells of slightly less and more volume with the shape and atoms relaxed, at 0 K", "program": "dft", "known_error": "In our tests of r²SCAN on nine mostly stiff crystals without moments, the gap's dE/d ln V was on average 1.0 eV from the measured one and its dE/dP 7 meV per GPa, though a soft crystal's error per GPa can be many times that, and those tests say nothing of a magnet's slopes."}, "notes": ["The remaining notes are on the crystal's structure and ground state.", "In our tests on oxides, the gap in r²SCAN with a U missed measured ones by 0.5 eV on average, and was about as often too wide as too narrow.", "r²SCAN+U can choose the wrong magnetic order, or give one to a crystal that really has none."], "caution": "Some of these results are doubtful; see the notes after them.", "structure": {"cell": {"a": 8.421, "b": 6.307, "c": 11.141}, "sites": [["Cs", "4c", 0.0143, 0.25, 0.1939], ["Cs", "4c", 0.3321, 0.25, 0.9099], ["Mn", "4c", 0.2641, 0.25, 0.5804], ["O", "4c", 0.2075, 0.25, 0.439], ["O", "4c", 0.4583, 0.25, 0.5849], ["O", "8d", 0.1929, 0.0387, 0.6475]], "relaxed_in": "r²SCAN+U (U = 1.7 eV on Mn)", "starting_structure": "a measured one from the Crystallography Open Database"}, "values": {"gap_slope_with_pressure_meV_per_GPa": -16.6, "gap_slope_with_log_volume_eV": 0.43, "least_direct_gap_slope_with_log_volume_eV": 0.43, "log_moment_slope_with_log_volume": 0.09, "hydrostatic_bulk_modulus_GPa": 25.6}, "ground_state": {"method": "r²SCAN+U", "program": "dft", "energy_above_hull_meV_per_atom": 0, "band_gap_eV": 0.43, "magnetic_order": "ferromagnetic", "kind_of_order_is_decided_in_this_method": false}, "notes_on_the_results": {"notes": ["With 2% less and more volume (steps of 0.02 in ln V), and the shape and atoms relaxed, in the same magnetic order, the pressure changes by +0.54 and −0.48 GPa, which is a bulk modulus of 25.6 GPa. Each 1% of volume changes a by 0.31%, b by 0.32% and c by 0.37%.", "The r²SCAN+U gap changes by −9 meV when squeezed and by +8 meV when stretched, so dE/d ln V is 0.43 eV and dE/dP is −16.6 meV per GPa.", "The gap stays direct, so the least direct gap has nearly the same slope.", "The integral of the spin density's size, which is 0.20 μB per atom, changes by −0.19% when squeezed and by +0.18% when stretched, so d ln m/d ln V is 0.09. The net moment doesn't change.", "A slope of under 1 eV in the volume is within the method's error, so even its sign is unsure.", "The remaining notes are on the crystal's structure and ground state.", "The magnetic order is undecided, since the lowest states are too close to rank with confidence.", "The gap depends on the order: in r²SCAN+U and on the same k-points, another state, with opposed spins and no net moment, has a gap that is 0.20 eV wider."]}, "run_times": {"this_property": ["r²SCAN+U relaxation in a fixed cell, 8 runs (28 atoms, 72 k-points, spin-polarised): from 31 s (1 step) to 72 s (6 steps) on 16 vCPUs (AMD EPYC), summing to 6.9 min.", "r²SCAN+U single point with band energies, 3 runs (28 atoms, 72 k-points, bands at 34 k-points, spin-polarised): 39 to 44 s each on 16 vCPUs (AMD EPYC), summing to 2.1 min.", "Together these used 2.4 vCPU-hours."]}}